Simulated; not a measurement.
{"formula": "Mg5PdAu2In2", "space_group": "P4/mbm", "property": "optical response and colour of a metal", "method": {"name": "r²SCAN", "program": "dft", "known_error": "In our tests on 21 metals, its reflectance near 633 nm missed the measured one by 4 percentage points in the median, but by 19 to 28 in copper, TiN and AuAl₂, and in an earlier test by 38 in VN."}, "notes": ["The spectrum is that of independent particles, without local fields or spin–orbit coupling. The free electrons' damping isn't calculated, but taken as 0.1 eV. The transitions between bands are smeared by 0.1 eV, and their lifetimes, which would smooth peaks and dips, are left out.", "A reflectance is a flat surface's at normal incidence, and the colour is that of its mirror reflection in daylight. They and ε are means over polarisations. The film is free-standing and has that mean ε, and the sunlight is AM1.5G. The sphere is far smaller than the wavelength, and a value for a range is a mean over photon energy.", "r²SCAN puts the filled d bands of Au too high, so any transitions from them begin too low, in a true metal by some tenths of an eV.", "The lowest plasmon is taken as the first energy at which ε₁ rises through zero with an ε₂ under 2, or under 5 if that zero is sharp. The strongest peak of energy loss can lie far higher. Over 8 eV ε₁ often grazes zero, so the plasmon can be many eV wide, and another zero could have counted. Its energy hasn't been tested against measurement."], "structure": {"cell": {"a": 11.333, "c": 3.145}, "sites": [["Mg", "2c", 0, 0.5, 0.5], ["Mg", "8j", 0.0403, 0.1918, 0.5], ["Pd", "2a", 0, 0, 0], ["Au", "4g", 0.3626, 0.8626, 0], ["In", "4g", 0.1808, 0.6808, 0]], "relaxed_in": "r²SCAN", "starting_structure": "a calculated one from the Alexandria database"}, "values": {"unscreened_plasma_energy_of_free_electrons_eV": 5.88, "polarisation_of_plasmon_and_onset": "none, as they are those of the mean ε", "lowest_plasmon_eV": 9.98, "interband_onset_eV": null, "reflectance_percent": {"450 nm": 81, "550 nm": 83, "633 nm": 83, "650 nm": 83}, "permittivity_at_633_nm": {"ε1": -26, "ε2": 15}, "interband_ε2": {"0.5 eV": 164, "0.75 eV": 97, "1 eV": 52, "1.25 eV": 34, "1.5 eV": 26, "2 eV": 14, "3 eV": 5.1, "5 eV": 2.4}, "plasmonic_quality_−ε1/ε2_at_633_nm": 1.7, "colour_CIELAB": {"L*": 93, "a*": -1, "b*": 1, "C*": 2}, "sunlight_absorbed_by_an_opaque_piece_percent": 17, "daylight_through_a_10_nm_film_percent": 23, "width_of_hyperbolic_range_eV": 0.0, "absorption_of_a_small_sphere_in_water_um2_per_um3": {"400 to 700 nm": 11, "700 to 1350 nm": 1.9}, "mean_interband_ε2_from_800_to_2500_nm": 65}, "ground_state": {"method": "r²SCAN", "program": "dft", "energy_above_hull_meV_per_atom": 70, "magnetic_order": "none"}, "notes_on_the_results": {"notes": ["With the transitions between bands, the lowest plasmon lies at 9.98 eV, where the mean ε₁ rises through zero and ε₂, with the free electrons' part, is 1.0.", "The mean ε₂ of the transitions between bands is already over 1 at 0.3 eV, the lowest energy that is looked at, so no onset is given. A clear window, in which it stays under 1 just above the plasmon, is looked for only where the plasmon lies under 5 eV.", "The absorption of a small sphere of it in water has no strong, clear peak between 0.5 and 5 eV, but rises to 217 μm² per μm³ by 5 eV. The sphere's plasmon needs ε₁ near −3.5 and a small ε₂."]}, "run_times": {"this_property": ["r²SCAN single point with independent-particle optics (20 atoms, 144 k-points, 72-point k-mesh for the optics, 261 bands, k·p interpolation between the k-points): 2.5 min on 4 vCPUs (AMD EPYC)."]}}